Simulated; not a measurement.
{"material": "amorphous Ge₄₇Se₂₈Te₂₅", "nominal_atomic_percent": {"Ge": 47.0, "Se": 28.0, "Te": 25.0}, "how_its_cells_were_made": "A learned potential (a NEP) cooled 6 melts of about 100 atoms (starting temperature 1200 K) at 0.7 K/ps, under 0.3 GPa, and another, PET-MAD, annealed them. VASP, in r²SCAN+rVV10 without spin, then relaxed each glass's atoms and volume at 0 K. The melts were cooled under a load, which was chosen to bring six trial glasses near their measured densities. So fast a quench leaves more disorder than a real glass has, and the composition may really crystallise or unmix.", "cell": "Number 6 of 6. One cell's values scatter about the glass's.", "atoms_in_the_cell": {"Ge": 47, "Se": 28, "Te": 25}, "structure": {"method": "A learned potential's quench, last relaxed in r²SCAN+rVV10 by our DFT code.", "cubic_cell_side_angstrom": 14.193, "positions_angstrom": {"Ge": [[8.29, 7.07, 7.19], [0.41, 6.71, 3.64], [10.41, 1.42, 4.87], [8.23, 10.13, 2.23], [14.19, 13.49, 10.21], [7.09, 10.73, 11.64], [13.82, 13.44, 6.51], [9.91, 12.1, 9.4], [1.51, 7.14, 1.41], [9.7, 13.87, 2.22], [8.76, 7.53, 3.5], [13.13, 12.47, 1.35], [3.01, 1.5, 4.98], [2.28, 12.29, 0.25], [5.07, 4.28, 6.91], [7.51, 0.84, 8.14], [13.19, 2.58, 12.19], [12.41, 4.34, 9.51], [4.02, 0.09, 12.34], [10.41, 4.55, 13.02], [7.59, 10.79, 6.47], [6.67, 5.09, 0.4], [12.31, 13.98, 4.51], [2.48, 10.06, 3.17], [6.25, 7.8, 8.35], [6.37, 13.23, 11.33], [7.88, 9.06, 13.33], [4.24, 7.44, 6.95], [13.45, 10.34, 13.63], [3.56, 4.03, 2.44], [2.01, 6.4, 7.82], [1.67, 3.39, 5.74], [5.48, 3.53, 11.14], [6.07, 10.33, 8.48], [11.27, 1.55, 1.3], [7.01, 1.95, 12.49], [12.38, 4.82, 4.43], [0.2, 5.93, 12.4], [12.44, 11.77, 9.76], [13.81, 0.22, 12.45], [10.48, 4.78, 6.28], [5.86, 7.17, 10.67], [10.85, 6.84, 0.81], [13.24, 8.2, 9.23], [3.06, 0.66, 8.68], [4.4, 10.11, 4.71], [5.6, 13.82, 1.57]], "Se": [[11.23, 7.34, 3.24], [2.77, 1.76, 2.64], [4.63, 11.99, 0.14], [8.78, 10.03, 9.97], [2.61, 3.95, 7.94], [5.88, 4.21, 2.69], [6.47, 8.91, 1.01], [13.34, 0.68, 2.52], [8.38, 3.15, 14.11], [10.13, 6.06, 8.32], [0.41, 3.65, 10.63], [8.38, 0.41, 4.09], [0.86, 8.95, 4.5], [11.01, 2.77, 11.19], [1.41, 10.99, 12.71], [2.52, 5.23, 4.39], [2.25, 12.85, 9.93], [5.13, 1.56, 14.09], [3.12, 8.9, 1.23], [12.55, 9.89, 11.23], [8.72, 5.81, 1.66], [4.15, 5.55, 11.07], [1.56, 0.4, 13.88], [10.63, 3.21, 3.31], [13.65, 2.77, 5.47], [13.82, 7.81, 0.02], [3.52, 2.09, 10.89], [1.75, 12.29, 2.59]], "Te": [[13.74, 6.39, 7.0], [8.81, 14.19, 10.61], [9.56, 9.06, 6.1], [13.72, 1.09, 8.4], [2.68, 5.07, 0.21], [10.19, 9.49, 0.22], [5.39, 13.34, 8.78], [11.61, 13.38, 13.38], [12.96, 4.13, 0.07], [13.31, 10.98, 7.38], [8.05, 5.33, 5.23], [4.78, 9.44, 11.4], [6.29, 11.83, 4.36], [12.06, 6.51, 11.12], [3.53, 10.05, 7.2], [10.18, 2.34, 7.25], [7.99, 12.74, 0.6], [1.61, 7.73, 10.05], [6.85, 3.67, 8.92], [5.44, 1.81, 5.81], [11.21, 11.84, 3.3], [5.17, 7.64, 4.5], [2.2, 13.35, 5.81], [9.31, 12.78, 6.92], [8.11, 6.82, 11.94]]}}, "density": {"method": "The volume that VASP's r²SCAN+rVV10 gave after the learned potential's quench.", "known_error": "It was about 4% under the measured density in 32 chalcogenide glasses and films.", "g_per_cm3": 5.12}, "thermal_conductivity": {"method": "Calculated by the harmonic theory of Allen and Feldman, in r²SCAN+rVV10 without spin, by our plane-wave PAW DFT code. That relaxed the cell's atoms again at its volume, to 0.003 eV/Å, and found its force constants by perturbation theory, at 300 eV and Γ. They were interpolated to 4×4×4 wavevectors, with the long-ranged forces of the Born charges. A mode's diffusivity sums its couplings to the others by the heat flux, and we gave that sum's delta function a Gaussian's standard deviation of 0.36 meV, which is four spacings of the lower half of the modes. The modes have Bose–Einstein statistics, and the structure is frozen at every temperature. Anharmonicity, the long free paths of sound waves, any electrons' heat and a film's interfaces are left out.", "known_error": "It usually reads low, and it failed its check on changes. For about 35 chalcogenide glasses and films at room temperature, it gave a median of about 0.75 of the measured value, and 0.6 to 1.15 for eight in ten. Most bulk selenides read about 0.7, as did Ge₂Sb₂Te₅, the best-measured film, while one laboratory's films and two Te-rich glasses mostly read high. It followed the changes among bulk Ge–Ga–Se glasses, but among like tellurides it did worse than assuming none. Other temperatures are unchecked, and many such glasses soften or crystallise below 600 K.", "at_300_k_w_per_m_k": 0.179, "along_x_y_and_z_at_300_k_w_per_m_k": [0.177, 0.182, 0.179], "by_temperature_w_per_m_k": {"100 K": 0.162, "150 K": 0.172, "200 K": 0.176, "250 K": 0.178, "300 K": 0.179, "400 K": 0.18, "500 K": 0.181, "600 K": 0.181}}, "dielectric_response": {"method": "Perturbation theory in r²SCAN+rVV10 by our DFT code, on one shifted k-point, with the ions' part from the harmonic modes at Γ. One soft mode can dominate that part in a cell.", "known_error": "These weren't checked against measurements, and defect levels in a quenched cell's gap can inflate them. In 99 chalcogenide cells the electronic constant was a median 6% above that of a method in VASP, and the static one 9%. In this cell, the program warned that the k-points may be too few for this response.", "electronic_dielectric_constant": 14.3, "static_dielectric_constant": 27.8, "mean_born_charges_e": {"Ge": 2.19, "Se": -2.19, "Te": -1.67}}, "run_times": ["r²SCAN+rVV10 relaxation, perturbation theory with a field and Allen–Feldman sums in our DFT code (100 atoms): 1,065 s on 16 vCPUs (AMD EPYC)."]}